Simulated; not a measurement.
{"material": "amorphous SrTiO₃ on monolayer WS₂", "family": "amorphous insulators on monolayer channels", "design": {"channel": "WS2", "host": "Ti", "guest": "Sr", "share": 0.5, "nitrogen": 0}, "what": "one periodic stack of amorphous SrTiO₃ and monolayer WS₂, with two interfaces", "formula": "Sr23Ti23W12H8O73S24", "method": "A stack is periodic, with one perfect trigonal prismatic sheet of 12 formula units between the two faces of a film of the insulator. The film was melted and quenched alone by the learned potential PET-MAD, with every mass set to 25 u, and four hydrogens on each face, which extra anions balance (two H₂O in an oxide). Restraints kept it within 21 Å, the anions apart, and each hydrogen on an anion near its face. That potential, with D3's dispersion, laid the sheet on the film and set the stack's height. Then r²SCAN+rVV10 relaxed its atoms for up to about eight steps at Γ, and r²SCAN at one other k-point lined up the sheet and the film's middle by the potentials at their atoms. The insulator's edges are medians over 6 cells of the glass alone, which PET-MAD quenched and r²SCAN relaxed. They are from PBE0 with 1/ε∞ of exact exchange, in one snapshot of PET-MAD's zero-point and 300 K vibrations. The sheet is cut from the 2H crystal, as r²SCAN+rVV10 relaxes that. Its edges are the free sheet's in HSE06, each moved as spin–orbit coupling moves r²SCAN's. The code is our DFT code, but for the crystal, the spin–orbit shifts and the glass's ε∞, which are VASP's.", "check_against_measurements": {"summary": "This method failed its check, against 20 barriers for holes by photoemission on MoS₂ and WS₂ of one or more layers. A change of insulator was 1.31 eV off (root mean square), where 0.5 was allowed and predicting no change gives 1.28. The values were 1.0 eV off, and the worst, one each of TiO₂ and ZnO, 2.5 eV. Three changes of channel on silica were 0.95 eV off, against 0.57. Six conduction edges by internal photoemission were from 0.4 eV too low to 1.4 eV too high. These figures are from before hydrogen was tethered to the anions in the melt. The channel's gap, which the barrier for electrons subtracts, is unchecked, as are the density, the permittivity and the bonds.", "properties": {}}, "caveats": ["The barriers rest on the dipoles of the film's faces, which the potential and the assumed amount of hydrogen set, and the standard errors leave that out. The potential feels no long-range field, and nothing keeps a film unpolarised. So a stack's barriers are for the film's middle, between faces whose own can differ by 2 eV. An insulator that is grown on a sheet may meet it quite differently, and its screening of the sheet's gap isn't included.", "A stack has a gap if r²SCAN gives it over 0.3 eV at its one k-point. The others are averaged in, and the mean is unsound if they are the majority.", "By our own rule, a cell is partly crystallised if its cations' strongest Bragg peak is over half a perfect crystal's. Glassy ones have 0.15 to 0.4 of it, and some lie between.", "The hybrid's gaps of these glasses can miss those of real films by about 2 eV either way. Silica's is 9.9 eV against a measured 8.9 (Afanas'ev and Stesmans, 2000).", "The quick quench leaves defects in some films, such as molecules of water, or silicon with under four anions."], "this_stack": {"electron_barrier_ev": 3.273, "hole_barrier_ev": 0.386, "r2scan_gap_at_one_k_point_ev": 1.345}, "mean_of_all_stacks": {"electron_barrier_ev": 2.744, "hole_barrier_ev": 0.913, "percent_with_a_gap": 100.0}, "partly_crystallised": false, "strongest_bragg_peak_of_the_cations": 0.173, "closest_pair_across_without_hydrogen": {"atoms": "S–O", "angstrom": 3.03}, "hydrogens_on_no_anion": 0, "oxygens_with_two_or_more_hydrogens": 0, "quench_ps": 14.7, "structure_from_learned_potential": {"lattice_angstrom": [[10.97, 0.0, 0.0], [-5.485, 9.5, 0.0], [0.0, 0.0, 25.927]], "sites_fractional": [["W", 0.191, 0.6761, 0.0621], ["S", 0.8571, 0.3437, 0.0011], ["S", 0.8593, 0.3436, 0.1215], ["W", 0.3561, 0.0091, 0.0618], ["S", 0.0244, 0.676, 0.0027], ["S", 0.024, 0.6756, 0.1226], ["W", 0.19, 0.1759, 0.0618], ["S", 0.8558, 0.8425, 0.0039], ["S", 0.8569, 0.8427, 0.123], ["W", 0.3567, 0.5097, 0.0618], ["S", 0.0228, 0.1746, 0.0017], ["S", 0.0244, 0.1781, 0.1223], ["W", 0.5233, 0.8429, 0.0621], ["S", 0.1907, 0.51, 0.0013], ["S", 0.1903, 0.5089, 0.1219], ["W", 0.5238, 0.3441, 0.0616], ["S", 0.1892, 0.0081, 0.0017], ["S", 0.1891, 0.0095, 0.1219], ["W", 0.689, 0.6755, 0.0629], ["S", 0.3566, 0.3428, 0.0015], ["S", 0.3569, 0.3429, 0.122], ["W", 0.8569, 0.0102, 0.0631], ["S", 0.5242, 0.6763, 0.002], ["S", 0.5223, 0.6762, 0.1226], ["W", 0.692, 0.1773, 0.0617], ["S", 0.3572, 0.8432, 0.0017], ["S", 0.357, 0.8438, 0.1221], ["W", 0.8573, 0.5095, 0.0621], ["S", 0.5234, 0.1764, 0.0024], ["S", 0.5251, 0.1779, 0.1208], ["W", 0.0237, 0.8422, 0.0626], ["S", 0.6911, 0.511, 0.002], ["S", 0.6904, 0.5087, 0.1227], ["W", 0.0243, 0.3432, 0.0613], ["S", 0.6908, 0.0093, 0.0019], ["S", 0.6897, 0.011, 0.1224], ["O", 0.3153, 0.0765, 0.3775], ["O", 0.7973, 0.0595, 0.4625], ["O", 0.6731, 0.7278, 0.6469], ["O", 0.7906, 0.3638, 0.3966], ["O", 0.3764, 0.7094, 0.2444], ["Sr", 0.1611, 0.6204, 0.7991], ["Sr", 0.1868, 0.9514, 0.781], ["Ti", 0.6927, 0.8426, 0.7909], ["Sr", 0.136, 0.7129, 0.6259], ["Sr", 0.5885, 0.2217, 0.7073], ["Ti", 0.8592, 0.2666, 0.4303], ["O", 0.0349, 0.9907, 0.616], ["Ti", 0.1852, 0.831, 0.4818], ["O", 0.2897, 0.4074, 0.7549], ["Ti", 0.7147, 0.4363, 0.3454], ["O", 0.3018, 0.2502, 0.5569], ["O", 0.7172, 0.9037, 0.2786], ["Ti", 1.0, 0.4013, 0.7076], ["O", 0.8355, 0.3929, 0.6903], ["O", 0.3909, 0.2034, 0.6534], ["O", 0.1967, 0.1347, 0.7179], ["Ti", 0.9451, 0.9283, 0.5536], ["O", 0.5597, 0.1246, 0.8864], ["O", 0.7717, 0.9268, 0.5592], ["O", 0.6352, 0.4415, 0.6362], ["O", 0.9184, 0.1919, 0.3781], ["O", 0.9954, 0.7124, 0.7833], ["Sr", 0.4867, 0.7076, 0.5486], ["Ti", 0.4705, 0.358, 0.5972], ["O", 0.5356, 0.3001, 0.3371], ["Ti", 0.1105, 0.5484, 0.5105], ["O", 0.0385, 0.1068, 0.5205], ["Ti", 0.6257, 0.8951, 0.4249], ["O", 0.0118, 0.2573, 0.6797], ["Ti", 0.3436, 0.3228, 0.707], ["O", 0.1128, 0.067, 0.8446], ["O", 0.9788, 0.5538, 0.8658], ["O", 0.0298, 0.4156, 0.4503], ["Ti", 0.4603, 0.9758, 0.5993], ["O", 0.5151, 0.3832, 0.7369], ["Sr", 0.1235, 0.3105, 0.5873], ["O", 0.4321, 0.9713, 0.316], ["O", 0.1933, 0.5456, 0.3362], ["O", 0.36, 0.4204, 0.6433], ["Ti", 0.8485, 0.033, 0.3199], ["O", 0.6734, 0.5316, 0.2777], ["Ti", 0.5237, 0.9902, 0.8339], ["Sr", 0.9893, 0.033, 0.4237], ["O", 0.2579, 0.5173, 0.5124], ["O", 0.5586, 0.9963, 0.5358], ["O", 0.6054, 0.1146, 0.7853], ["Ti", 0.5462, 0.175, 0.4927], ["O", 0.0111, 0.0338, 0.323], ["Sr", 0.7939, 0.5846, 0.7202], ["O", 0.4092, 0.8007, 0.6203], ["O", 0.3711, 0.4015, 0.3699], ["O", 0.728, 0.4826, 0.8188], ["O", 0.267, 0.2371, 0.252], ["O", 0.7111, 0.2583, 0.2239], ["O", 0.5618, 0.0444, 0.4261], ["O", 0.7503, 0.592, 0.3801], ["O", 0.0773, 0.9194, 0.4986], ["Sr", 0.6044, 0.6848, 0.3265], ["Ti", 0.1885, 0.6251, 0.2757], ["Sr", 0.788, 0.3582, 0.596], ["O", 0.8937, 0.195, 0.2779], ["O", 0.1565, 0.5772, 0.6993], ["Ti", 0.8884, 0.6386, 0.841], ["O", 0.5459, 0.2497, 0.5548], ["Sr", 0.8742, 0.9516, 0.8922], ["Ti", 0.2107, 0.0351, 0.6529], ["O", 0.7635, 0.7477, 0.8247], ["Sr", 0.5143, 0.302, 0.2364], ["O", 0.8628, 0.4516, 0.3041], ["O", 0.2402, 0.2125, 0.445], ["O", 0.2489, 0.7497, 0.5262], ["Ti", 0.7317, 0.6358, 0.6069], ["O", 0.2369, 0.8139, 0.4151], ["O", 0.1216, 0.734, 0.2929], ["Sr", 0.0448, 0.1889, 0.7768], ["O", 0.988, 0.3765, 0.7766], ["Sr", 0.4105, 0.6414, 0.6867], ["O", 0.9297, 0.763, 0.9011], ["Sr", 0.3206, 0.5568, 0.4204], ["Sr", 0.8064, 0.0137, 0.6565], ["Sr", 0.1474, 0.3075, 0.3139], ["O", 0.2887, 0.9721, 0.5996], ["Ti", 0.7577, 0.0779, 0.5312], ["Sr", 0.5625, 0.9844, 0.2409], ["Sr", 0.8029, 0.3089, 0.8438], ["O", 0.6037, 0.0814, 0.6409], ["O", 0.8364, 0.7332, 0.5452], ["O", 0.0355, 0.4898, 0.5717], ["Ti", 0.2253, 0.1266, 0.505], ["O", 0.3778, 0.0432, 0.221], ["O", 0.3426, 0.8712, 0.8191], ["O", 0.8649, 0.1915, 0.5802], ["O", 0.0228, 0.6524, 0.4756], ["O", 0.6464, 0.9208, 0.847], ["O", 0.0666, 0.4729, 0.2351], ["O", 0.343, 0.042, 0.4903], ["O", 0.562, 0.5247, 0.5576], ["O", 0.4709, 0.8039, 0.3825], ["O", 0.5802, 0.7371, 0.4615], ["O", 0.533, 0.3075, 0.4495], ["O", 0.8224, 0.9717, 0.749], ["O", 0.7462, 0.2468, 0.4958], ["Sr", 0.5162, 0.5021, 0.8112], ["Ti", 0.8771, 0.3419, 0.2547], ["Ti", 0.4078, 0.9528, 0.382], ["O", 0.7561, 0.9009, 0.3791], ["O", 0.8893, 0.6513, 0.6348], ["Sr", 0.2106, 0.9885, 0.2911], ["Ti", 0.4024, 0.2622, 0.3953], ["O", 0.1886, 0.8968, 0.692], ["O", 0.9354, 0.1925, 0.8718], ["O", 0.5303, 0.7052, 0.7657], ["Sr", 0.0229, 0.6031, 0.3817], ["Sr", 0.7041, 0.5772, 0.4735], ["H", 0.7636, 0.5867, 0.2613], ["H", 0.3785, 0.6622, 0.2133], ["H", 0.3334, 0.0233, 0.1878], ["H", 0.2195, 0.2155, 0.2192], ["H", 0.528, 0.1019, 0.9215], ["H", 0.0146, 0.2577, 0.8921], ["H", 0.9873, 0.7442, 0.924], ["H", 0.1728, 0.1018, 0.8743]]}, "structure_after_r2scan": {"lattice_angstrom": [[10.97, 0.0, 0.0], [-5.485, 9.5, 0.0], [0.0, 0.0, 25.927]], "sites_fractional": [["W", 0.2222, 0.7195, 0.061], ["S", 0.8876, 0.3868, 0.0002], ["S", 0.8877, 0.3862, 0.1217], ["W", 0.3882, 0.0539, 0.0606], ["S", 0.0556, 0.7191, 0.0014], ["S", 0.0557, 0.7199, 0.1219], ["W", 0.2212, 0.2211, 0.0607], ["S", 0.8878, 0.8876, 0.0021], ["S", 0.8885, 0.8867, 0.1222], ["W", 0.3881, 0.5538, 0.0608], ["S", 0.0542, 0.2201, 0.0006], ["S", 0.0556, 0.2218, 0.1221], ["W", 0.5557, 0.887, 0.0606], ["S", 0.2212, 0.5531, 0.0001], ["S", 0.2214, 0.553, 0.1215], ["W", 0.5551, 0.3874, 0.0613], ["S", 0.2208, 0.0534, 0.0001], ["S", 0.2201, 0.0543, 0.1203], ["W", 0.7212, 0.7195, 0.0616], ["S", 0.3887, 0.3873, 0.0003], ["S", 0.3878, 0.3872, 0.1216], ["W", 0.8885, 0.0546, 0.062], ["S", 0.5559, 0.7202, 0.0003], ["S", 0.5544, 0.7202, 0.1217], ["W", 0.7215, 0.2207, 0.0612], ["S", 0.3885, 0.8865, 0.0002], ["S", 0.3892, 0.8867, 0.1208], ["W", 0.8879, 0.5528, 0.0613], ["S", 0.5556, 0.2221, 0.0009], ["S", 0.554, 0.2199, 0.1216], ["W", 0.0548, 0.8861, 0.0611], ["S", 0.7217, 0.5536, 0.0007], ["S", 0.7217, 0.5531, 0.1222], ["W", 0.0544, 0.3871, 0.061], ["S", 0.7226, 0.0542, 0.0005], ["S", 0.721, 0.0539, 0.1219], ["O", 0.3062, 0.0811, 0.3759], ["O", 0.7902, 0.0608, 0.4613], ["O", 0.6618, 0.713, 0.6435], ["O", 0.7949, 0.3803, 0.404], ["O", 0.3656, 0.7014, 0.2393], ["Sr", 0.1449, 0.5998, 0.8006], ["Sr", 0.1715, 0.9292, 0.78], ["Ti", 0.676, 0.8232, 0.7892], ["Sr", 0.1248, 0.6976, 0.6263], ["Sr", 0.57, 0.1946, 0.7077], ["Ti", 0.8558, 0.2647, 0.4319], ["O", 0.0225, 0.9695, 0.6158], ["Ti", 0.1783, 0.8252, 0.4793], ["O", 0.279, 0.3893, 0.7543], ["Ti", 0.721, 0.4402, 0.3493], ["O", 0.2904, 0.2367, 0.5576], ["O", 0.7145, 0.8995, 0.278], ["Ti", 0.9841, 0.3819, 0.7092], ["O", 0.8163, 0.368, 0.6932], ["O", 0.3798, 0.1868, 0.6533], ["O", 0.1848, 0.1167, 0.717], ["Ti", 0.9341, 0.9107, 0.5531], ["O", 0.5451, 0.0994, 0.8903], ["O", 0.7617, 0.9134, 0.557], ["O", 0.6228, 0.4259, 0.6386], ["O", 0.9013, 0.1881, 0.3762], ["O", 0.9788, 0.6897, 0.7846], ["Sr", 0.4964, 0.6927, 0.5482], ["Ti", 0.4623, 0.3405, 0.5973], ["O", 0.542, 0.3048, 0.3483], ["Ti", 0.1102, 0.5432, 0.5104], ["O", 0.0266, 0.0932, 0.521], ["Ti", 0.6167, 0.9046, 0.422], ["O", 0.9988, 0.241, 0.6802], ["Ti", 0.334, 0.305, 0.7059], ["O", 0.0985, 0.0489, 0.8431], ["O", 0.9621, 0.5348, 0.8682], ["O", 0.03, 0.4057, 0.4502], ["Ti", 0.4488, 0.9541, 0.5981], ["O", 0.5032, 0.3626, 0.7373], ["Sr", 0.1148, 0.2999, 0.5876], ["O", 0.4462, 0.0121, 0.313], ["O", 0.1876, 0.5337, 0.3309], ["O", 0.3506, 0.405, 0.6429], ["Ti", 0.8453, 0.0305, 0.3195], ["O", 0.6669, 0.5162, 0.2799], ["Ti", 0.5055, 0.9676, 0.8357], ["Sr", 0.9734, 0.0182, 0.4256], ["O", 0.2575, 0.5135, 0.5124], ["O", 0.553, 0.9903, 0.5345], ["O", 0.5838, 0.0933, 0.7875], ["Ti", 0.5359, 0.1616, 0.4953], ["O", 0.0035, 0.0233, 0.3265], ["Sr", 0.7771, 0.5607, 0.7203], ["O", 0.3965, 0.7767, 0.6163], ["O", 0.3756, 0.4087, 0.3749], ["O", 0.7106, 0.4616, 0.8211], ["O", 0.2688, 0.2294, 0.2574], ["O", 0.7096, 0.2366, 0.2235], ["O", 0.5525, 0.0498, 0.4257], ["O", 0.7631, 0.6018, 0.3817], ["O", 0.0652, 0.9068, 0.4968], ["Sr", 0.6134, 0.6805, 0.33], ["Ti", 0.1787, 0.6123, 0.2711], ["Sr", 0.7805, 0.3449, 0.5989], ["O", 0.9137, 0.1944, 0.2755], ["O", 0.1385, 0.5584, 0.7004], ["Ti", 0.8698, 0.6173, 0.842], ["O", 0.5359, 0.2309, 0.5586], ["Sr", 0.8613, 0.933, 0.8859], ["Ti", 0.2, 0.0178, 0.6529], ["O", 0.7477, 0.728, 0.8223], ["Sr", 0.508, 0.2589, 0.2565], ["O", 0.8561, 0.4317, 0.3059], ["O", 0.2255, 0.2033, 0.4452], ["O", 0.2399, 0.7434, 0.5243], ["Ti", 0.7215, 0.6162, 0.6067], ["O", 0.2337, 0.8179, 0.4115], ["O", 0.1215, 0.7271, 0.2913], ["Sr", 0.0363, 0.172, 0.7738], ["O", 0.9753, 0.3558, 0.7785], ["Sr", 0.3921, 0.6213, 0.6852], ["O", 0.9065, 0.7415, 0.9035], ["Sr", 0.325, 0.5708, 0.4202], ["Sr", 0.7943, 0.9959, 0.6559], ["Sr", 0.1501, 0.2956, 0.3229], ["O", 0.2799, 0.9545, 0.6005], ["Ti", 0.7506, 0.0675, 0.5314], ["Sr", 0.5473, 0.962, 0.2415], ["Sr", 0.7872, 0.2877, 0.8435], ["O", 0.5892, 0.0544, 0.6417], ["O", 0.8289, 0.7169, 0.5447], ["O", 0.0279, 0.479, 0.5704], ["Ti", 0.2127, 0.1162, 0.5052], ["O", 0.3597, 0.0201, 0.2189], ["O", 0.3241, 0.8487, 0.8221], ["O", 0.8549, 0.1782, 0.5813], ["O", 0.0181, 0.6409, 0.4719], ["O", 0.6289, 0.8979, 0.8467], ["O", 0.0508, 0.4719, 0.2279], ["O", 0.3309, 0.0313, 0.4911], ["O", 0.5625, 0.5042, 0.5562], ["O", 0.4673, 0.8199, 0.3747], ["O", 0.5567, 0.7495, 0.4588], ["O", 0.5214, 0.2973, 0.4556], ["O", 0.8081, 0.9574, 0.7493], ["O", 0.7401, 0.2473, 0.4965], ["Sr", 0.4992, 0.4842, 0.8096], ["Ti", 0.8762, 0.3297, 0.2546], ["Ti", 0.4067, 0.9631, 0.3788], ["O", 0.7481, 0.9009, 0.3784], ["O", 0.8779, 0.6274, 0.6348], ["Sr", 0.1915, 0.9749, 0.292], ["Ti", 0.3954, 0.2621, 0.4007], ["O", 0.1787, 0.8794, 0.6924], ["O", 0.9184, 0.1751, 0.8782], ["O", 0.515, 0.6874, 0.7634], ["Sr", 0.0297, 0.601, 0.3784], ["Sr", 0.7456, 0.532, 0.4755], ["H", 0.7519, 0.5635, 0.2597], ["H", 0.3735, 0.6425, 0.2134], ["H", 0.3128, 0.0137, 0.187], ["H", 0.2224, 0.2183, 0.2247], ["H", 0.4972, 0.0689, 0.9227], ["H", 0.0062, 0.2462, 0.8926], ["H", 0.9752, 0.7282, 0.9219], ["H", 0.1635, 0.0856, 0.8716]]}, "definitions": "The barrier for holes is the channel's valence edge less the insulator's, and that for electrons is the insulator's conduction edge less the channel's. By our own rule, the glass's valence edge passes over one filled level for every 20 anions, which in oxides usually puts it 0.2 to 0.7 eV under the highest, and with nitrogen can put it further. Its conduction edge passes over up to as many empty levels that are spread over fewer than ten atoms.", "run_times": ["r²SCAN and HSE06 on the channel in our DFT code, 2 runs (3 to 12 atoms): 22 to 28 s each on 16 vCPUs (AMD EPYC, Intel Xeon).", "melt, quench and vibrations of the glass with PET-MAD, 6 runs (105 atoms): 3,037 to 3,179 s each on 4 vCPUs (AMD EPYC).", "r²SCAN relaxation of the glass in our DFT code, 6 runs (105 atoms): 158 to 1,038 s each on 16 vCPUs (AMD EPYC, Intel Xeon).", "levels of the glass in our DFT code, once with HSE06 and twice with dielectric-dependent PBE0, 6 runs (105 atoms): 430 to 1,844 s each on 16 vCPUs (AMD EPYC, Intel Xeon).", "melt and quench of the film with PET-MAD, 16 runs (127 atoms): 1,414 to 2,764 s each on 4 vCPUs (AMD EPYC, Intel Xeon).", "relaxation of the sheet on the film with PET-MAD and D3, 16 runs (163 atoms): 468 to 763 s each on 4 vCPUs (AMD EPYC).", "r²SCAN+rVV10 relaxation of the stack in our DFT code, 16 runs (163 atoms): 71 to 188 s each on 16 vCPUs (AMD EPYC, Intel Xeon)."]}